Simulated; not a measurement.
{"formula": "MgAg6Sn", "space_group": "P4/mmm", "property": "electric field gradients and quadrupole couplings", "method": {"name": "r²SCAN", "program": "dft", "known_error": "In our tests on 74 crystals, 83 quadrupole couplings of various elements lay typically 10% from the measured ones, and within 25% four times in five, though small ones can be far off."}, "notes": ["The gradients are for atoms at rest. Vzz is the tensor's principal value of largest size. A coupling is the size of eQVzz/h, for the isotope's tabulated quadrupole moment Q (Stone, IAEA, INDC(NDS)-0833, 2021). A site's number counts its element's sites in the structure's order.", "Spin–orbit coupling is left out, which can move the gradients at and beside Sn. In our tests it moved some heavy elements' by next to nothing, and Bi's in Bi₂Se₃ by over half.", "The remaining notes are on the crystal's structure and ground state.", "r²SCAN puts grey tin, the reference for Sn, about 0.1 eV per atom too far below white tin, the metal (against the real difference in Mehl et al., arXiv:2010.07168). So a metal's formation energy can be about 0.1 eV too high for each Sn atom, as our fit to measured intermetallics also finds, with a wide scatter. That changes its energy above the hull only where elemental Sn is a competing phase."], "caution": "Some of these results are doubtful; see the notes after them.", "structure": {"cell": {"a": 5.86, "c": 4.218}, "sites": [["Mg", "1a", 0, 0, 0], ["Ag", "2f", 0, 0.5, 0], ["Ag", "4k", 0.2453, 0.2453, 0.5], ["Sn", "1c", 0.5, 0.5, 0]], "relaxed_in": "r²SCAN", "starting_structure": "a calculated one from the Alexandria database"}, "values": {"sites": {"Mg": {"Vzz_1e21_V_per_m2": -0.59, "asymmetry": 0.0, "Vzz_axis": "along c", "isotope": "25Mg", "quadrupole_coupling_size_MHz": 2.82, "highest_NQR_line_MHz": 0.845}, "Ag1": {"Vzz_1e21_V_per_m2": -4.3, "asymmetry": 0.93}, "Ag2": {"Vzz_1e21_V_per_m2": -2.96, "asymmetry": 0.38}, "Sn": {"Vzz_1e21_V_per_m2": -1.19, "asymmetry": 0.0}}}, "ground_state": {"method": "r²SCAN", "program": "dft", "energy_above_hull_meV_per_atom": 27, "magnetic_order": "none"}, "notes_on_the_results": {"notes": ["At Ag1, Ag2 and Sn, a coarser mesh of k-points may change the gradient by up to a quarter, or by 0.04 × 10²¹ V/m² where it is small.", "Where the asymmetry is near 1, Vzz's sign and axis say little."]}, "run_times": {"this_property": ["r²SCAN single point with electric field gradients (8 atoms, 2,600 k-points): 21 s on 16 vCPUs (AMD EPYC).", "r²SCAN single point with electric field gradients (8 atoms, 1,296 k-points): 29 s on 4 vCPUs (AMD EPYC).", "Together these used 7.5 vCPU-minutes."]}}